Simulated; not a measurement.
{"material": "amorphous Ti₀.₈Zn₀.₂O₁.₈ on monolayer WS₂", "family": "amorphous insulators on monolayer channels", "design": {"channel": "WS2", "host": "Ti", "guest": "Zn", "share": 0.2, "nitrogen": 0}, "what": "one periodic stack of amorphous Ti₀.₈Zn₀.₂O₁.₈ and monolayer WS₂, with two interfaces", "formula": "Ti36W12Zn9H8O85S24", "method": "A stack is periodic, with one perfect trigonal prismatic sheet of 12 formula units between the two faces of a film of the insulator. The film was melted and quenched alone by the learned potential PET-MAD, with every mass set to 25 u, and four hydrogens on each face, which extra anions balance (two H₂O in an oxide). Restraints kept it within 21 Å, the anions apart, and each hydrogen on an anion near its face. That potential, with D3's dispersion, laid the sheet on the film and set the stack's height. Then r²SCAN+rVV10 relaxed its atoms for up to about eight steps at Γ, and r²SCAN at one other k-point lined up the sheet and the film's middle by the potentials at their atoms. The insulator's edges are medians over 6 cells of the glass alone, which PET-MAD quenched and r²SCAN relaxed. They are from PBE0 with 1/ε∞ of exact exchange, in one snapshot of PET-MAD's zero-point and 300 K vibrations. The sheet is cut from the 2H crystal, as r²SCAN+rVV10 relaxes that. Its edges are the free sheet's in HSE06, each moved as spin–orbit coupling moves r²SCAN's. The code is our DFT code, but for the crystal, the spin–orbit shifts and the glass's ε∞, which are VASP's.", "check_against_measurements": {"summary": "This method failed its check, against 20 barriers for holes by photoemission on MoS₂ and WS₂ of one or more layers. A change of insulator was 1.31 eV off (root mean square), where 0.5 was allowed and predicting no change gives 1.28. The values were 1.0 eV off, and the worst, one each of TiO₂ and ZnO, 2.5 eV. Three changes of channel on silica were 0.95 eV off, against 0.57. Six conduction edges by internal photoemission were from 0.4 eV too low to 1.4 eV too high. These figures are from before hydrogen was tethered to the anions in the melt. The channel's gap, which the barrier for electrons subtracts, is unchecked, as are the density, the permittivity and the bonds.", "properties": {}}, "caveats": ["The barriers rest on the dipoles of the film's faces, which the potential and the assumed amount of hydrogen set, and the standard errors leave that out. The potential feels no long-range field, and nothing keeps a film unpolarised. So a stack's barriers are for the film's middle, between faces whose own can differ by 2 eV. An insulator that is grown on a sheet may meet it quite differently, and its screening of the sheet's gap isn't included.", "A stack has a gap if r²SCAN gives it over 0.3 eV at its one k-point. The others are averaged in, and the mean is unsound if they are the majority.", "By our own rule, a cell is partly crystallised if its cations' strongest Bragg peak is over half a perfect crystal's. Glassy ones have 0.15 to 0.4 of it, and some lie between.", "The hybrid's gaps of these glasses can miss those of real films by about 2 eV either way. Silica's is 9.9 eV against a measured 8.9 (Afanas'ev and Stesmans, 2000).", "The quick quench leaves defects in some films, such as molecules of water, or silicon with under four anions."], "this_stack": {"electron_barrier_ev": -0.314, "hole_barrier_ev": 2.889, "r2scan_gap_at_one_k_point_ev": 1.22}, "mean_of_all_stacks": {"electron_barrier_ev": 0.301, "hole_barrier_ev": 2.275, "percent_with_a_gap": 100.0}, "partly_crystallised": false, "strongest_bragg_peak_of_the_cations": 0.188, "closest_pair_across_without_hydrogen": {"atoms": "S–O", "angstrom": 2.8}, "hydrogens_on_no_anion": 0, "oxygens_with_two_or_more_hydrogens": 1, "quench_ps": 15.0, "structure_from_learned_potential": {"lattice_angstrom": [[10.97, 0.0, 0.0], [-5.485, 9.5, 0.0], [0.0, 0.0, 24.216]], "sites_fractional": [["W", 0.144, 0.6496, 0.0568], ["S", 0.8109, 0.3157, 0.9922], ["S", 0.8119, 0.3182, 0.1212], ["W", 0.3105, 0.9823, 0.0578], ["S", 0.9777, 0.6503, 0.9922], ["S", 0.9765, 0.6483, 0.1216], ["W", 0.144, 0.1492, 0.058], ["S", 0.8115, 0.8172, 0.9918], ["S", 0.808, 0.8154, 0.1214], ["W", 0.3112, 0.4831, 0.0571], ["S", 0.9794, 0.1504, 0.9926], ["S", 0.977, 0.1503, 0.1216], ["W", 0.4775, 0.816, 0.0562], ["S", 0.1454, 0.483, 0.9925], ["S", 0.1443, 0.4833, 0.1215], ["W", 0.4779, 0.3163, 0.0571], ["S", 0.1417, 0.9808, 0.9949], ["S", 0.1437, 0.9825, 0.1226], ["W", 0.6436, 0.6506, 0.0556], ["S", 0.3111, 0.3149, 0.9936], ["S", 0.3123, 0.3175, 0.1221], ["W", 0.8107, 0.9829, 0.0568], ["S", 0.4756, 0.6482, 0.9917], ["S", 0.4775, 0.6505, 0.1205], ["W", 0.6451, 0.1497, 0.0575], ["S", 0.3107, 0.8172, 0.9922], ["S", 0.3116, 0.8158, 0.1214], ["W", 0.8112, 0.4835, 0.0563], ["S", 0.478, 0.1489, 0.9935], ["S", 0.4785, 0.1504, 0.122], ["W", 0.9755, 0.8148, 0.0579], ["S", 0.6433, 0.4822, 0.9915], ["S", 0.6446, 0.4858, 0.1195], ["W", 0.978, 0.3169, 0.0568], ["S", 0.6444, 0.9838, 0.9922], ["S", 0.6436, 0.9819, 0.1214], ["Ti", 0.963, 0.7301, 0.3452], ["Ti", 0.4147, 0.6393, 0.6116], ["Ti", 0.1437, 0.3825, 0.8327], ["O", 0.8699, 0.4781, 0.7101], ["Zn", 0.0104, 0.0915, 0.6591], ["O", 0.1174, 0.8925, 0.3251], ["Zn", 0.4344, 0.4317, 0.8267], ["O", 0.4056, 0.4707, 0.7436], ["O", 0.3563, 0.7613, 0.3584], ["O", 0.4384, 0.1757, 0.3104], ["O", 0.0261, 0.4387, 0.5151], ["Ti", 0.4881, 0.9741, 0.7218], ["Ti", 0.7433, 0.1091, 0.6252], ["Ti", 0.0576, 0.4617, 0.3421], ["O", 0.5358, 0.6914, 0.686], ["O", 0.5678, 0.1233, 0.7643], ["O", 0.8033, 0.7475, 0.3407], ["O", 0.4456, 0.8066, 0.7617], ["O", 0.927, 0.7796, 0.427], ["O", 0.1879, 0.1008, 0.6795], ["O", 0.7408, 0.0328, 0.8206], ["O", 0.2406, 0.8081, 0.8453], ["O", 0.1345, 0.2243, 0.5788], ["Ti", 0.3577, 0.359, 0.5689], ["Ti", 0.3616, 0.6048, 0.3867], ["O", 0.3889, 0.0388, 0.5211], ["Ti", 0.0993, 0.1164, 0.5129], ["O", 0.388, 0.7704, 0.5559], ["O", 0.2722, 0.4877, 0.566], ["O", 0.6037, 0.5856, 0.8513], ["O", 0.4262, 0.6214, 0.4618], ["O", 0.9448, 0.4061, 0.2837], ["O", 0.1482, 0.5833, 0.7273], ["O", 0.8524, 0.4873, 0.47], ["O", 0.964, 0.2431, 0.6564], ["Zn", 0.3382, 0.2547, 0.7204], ["O", 0.9957, 0.1597, 0.4711], ["O", 0.9539, 0.6669, 0.8169], ["Ti", 0.8179, 0.3192, 0.5107], ["O", 0.3699, 0.4334, 0.3791], ["Ti", 0.053, 0.5686, 0.4568], ["O", 0.8966, 0.0045, 0.7291], ["Ti", 0.707, 0.5176, 0.5033], ["Ti", 0.7937, 0.8316, 0.5742], ["O", 0.6806, 0.5119, 0.6338], ["O", 0.807, 0.9672, 0.3931], ["Ti", 0.8757, 0.1391, 0.4152], ["Ti", 0.0667, 0.3611, 0.581], ["Ti", 0.6961, 0.3133, 0.7445], ["O", 0.9069, 0.6275, 0.2816], ["Ti", 0.3463, 0.1138, 0.4642], ["O", 0.1101, 0.9635, 0.8129], ["O", 0.2847, 0.0971, 0.9006], ["O", 0.7162, 0.8293, 0.4875], ["O", 0.5991, 0.0293, 0.5766], ["O", 0.7015, 0.2478, 0.6536], ["Ti", 0.2489, 0.0787, 0.3309], ["O", 0.5784, 0.6702, 0.2289], ["O", 0.5662, 0.7132, 0.371], ["O", 0.2029, 0.1959, 0.29], ["Ti", 0.2282, 0.9586, 0.6759], ["O", 0.5207, 0.466, 0.5287], ["O", 0.9656, 0.6223, 0.6157], ["O", 0.295, 0.2471, 0.4973], ["Ti", 0.2039, 0.1418, 0.8441], ["O", 0.8321, 0.783, 0.6413], ["O", 0.8377, 0.2557, 0.7524], ["Zn", 0.7263, 0.8555, 0.6955], ["O", 0.5173, 0.9057, 0.4579], ["O", 0.7285, 0.6332, 0.7314], ["O", 0.4163, 0.4692, 0.635], ["Ti", 0.132, 0.6701, 0.655], ["O", 0.6823, 0.3471, 0.5475], ["O", 0.4158, 0.245, 0.6013], ["Zn", 0.7595, 0.6114, 0.8097], ["O", 0.0787, 0.4836, 0.6338], ["O", 0.8296, 0.9962, 0.6087], ["O", 0.2115, 0.8449, 0.6126], ["O", 0.0342, 0.161, 0.8339], ["O", 0.1498, 0.9953, 0.4727], ["O", 0.0119, 0.2714, 0.3646], ["O", 0.2254, 0.4876, 0.3195], ["O", 0.0601, 0.7715, 0.7016], ["O", 0.2627, 0.3431, 0.8724], ["Ti", 0.7916, 0.4394, 0.2778], ["O", 0.6644, 0.5771, 0.4392], ["Ti", 0.4645, 0.9274, 0.3913], ["O", 0.3613, 0.0199, 0.3989], ["O", 0.5897, 0.7349, 0.5764], ["O", 0.6915, 0.2144, 0.2476], ["Ti", 0.7338, 0.7687, 0.4118], ["O", 0.0114, 0.5946, 0.3777], ["Ti", 0.9932, 0.3889, 0.708], ["O", 0.0172, 0.4102, 0.8662], ["Ti", 0.1292, 0.816, 0.7954], ["O", 0.2924, 0.93, 0.7409], ["O", 0.1219, 0.7351, 0.4896], ["O", 0.5441, 0.3342, 0.7048], ["Ti", 0.5624, 0.2213, 0.3675], ["O", 0.8667, 0.234, 0.5648], ["O", 0.3279, 0.7043, 0.6588], ["O", 0.5461, 0.7823, 0.8783], ["O", 0.2198, 0.1641, 0.3892], ["Ti", 0.4051, 0.9401, 0.5785], ["O", 0.8295, 0.6841, 0.534], ["Zn", 0.6374, 0.6962, 0.2987], ["Ti", 0.0068, 0.8121, 0.4933], ["O", 0.7116, 0.3842, 0.3451], ["Ti", 0.903, 0.1278, 0.78], ["O", 0.6503, 0.434, 0.2348], ["O", 0.0868, 0.3274, 0.7561], ["O", 0.9854, 0.9388, 0.5456], ["O", 0.1721, 0.5236, 0.419], ["O", 0.6129, 0.0832, 0.3588], ["Zn", 0.3818, 0.7619, 0.8487], ["Ti", 0.347, 0.6267, 0.7377], ["O", 0.7213, 0.4026, 0.8082], ["Ti", 0.6, 0.3212, 0.6227], ["O", 0.7719, 0.2059, 0.4509], ["Zn", 0.9175, 0.484, 0.8352], ["O", 0.6454, 0.9859, 0.685], ["O", 0.291, 0.5661, 0.8108], ["Ti", 0.2001, 0.299, 0.3464], ["O", 0.5116, 0.2734, 0.4348], ["Ti", 0.5276, 0.7762, 0.5025], ["Ti", 0.5593, 0.5316, 0.6952], ["Zn", 0.4575, 0.4311, 0.447], ["O", 0.4244, 0.0261, 0.6542], ["Ti", 0.864, 0.6354, 0.6697], ["O", 0.3484, 0.2322, 0.7972], ["H", 0.6021, 0.6033, 0.2138], ["H", 0.5554, 0.3564, 0.2327], ["H", 0.5899, 0.1637, 0.2509], ["H", 0.7231, 0.162, 0.2695], ["H", 0.6231, 0.8705, 0.8645], ["H", 0.2868, 0.0109, 0.8943], ["H", 0.5871, 0.6658, 0.8616], ["H", 0.6721, 0.0623, 0.8139]]}, "structure_after_r2scan": {"lattice_angstrom": [[10.97, 0.0, 0.0], [-5.485, 9.5, 0.0], [0.0, 0.0, 24.216]], "sites_fractional": [["W", 0.109, 0.6217, 0.0569], ["S", 0.7757, 0.2881, 0.992], ["S", 0.7776, 0.2907, 0.1215], ["W", 0.2754, 0.9549, 0.0577], ["S", 0.9423, 0.6222, 0.9921], ["S", 0.9416, 0.6201, 0.1221], ["W", 0.1086, 0.1211, 0.058], ["S", 0.7762, 0.7891, 0.992], ["S", 0.7733, 0.7872, 0.122], ["W", 0.2756, 0.4548, 0.057], ["S", 0.9432, 0.1218, 0.9923], ["S", 0.9418, 0.1222, 0.1222], ["W", 0.4424, 0.7887, 0.0565], ["S", 0.1098, 0.4553, 0.9922], ["S", 0.1094, 0.4554, 0.1219], ["W", 0.4418, 0.2877, 0.0571], ["S", 0.1061, 0.9525, 0.9941], ["S", 0.1082, 0.954, 0.1229], ["W", 0.6078, 0.6222, 0.0559], ["S", 0.2748, 0.2868, 0.9932], ["S", 0.2762, 0.2888, 0.1224], ["W", 0.7757, 0.9553, 0.0571], ["S", 0.4404, 0.6209, 0.9914], ["S", 0.4417, 0.6223, 0.1209], ["W", 0.6102, 0.1224, 0.0578], ["S", 0.2755, 0.7891, 0.992], ["S", 0.2759, 0.7878, 0.1218], ["W", 0.7756, 0.4553, 0.0565], ["S", 0.444, 0.1212, 0.9934], ["S", 0.4427, 0.1221, 0.1226], ["W", 0.9407, 0.7871, 0.058], ["S", 0.6078, 0.4542, 0.9915], ["S", 0.6082, 0.4561, 0.1204], ["W", 0.943, 0.2889, 0.0569], ["S", 0.6099, 0.9567, 0.9924], ["S", 0.6088, 0.9544, 0.122], ["Ti", 0.9796, 0.7379, 0.3459], ["Ti", 0.4276, 0.6491, 0.6113], ["Ti", 0.1492, 0.3874, 0.8322], ["O", 0.8763, 0.4859, 0.7096], ["Zn", 0.0215, 0.1, 0.6595], ["O", 0.1319, 0.9015, 0.3255], ["Zn", 0.4419, 0.4355, 0.8281], ["O", 0.4122, 0.4756, 0.7424], ["O", 0.3698, 0.7703, 0.358], ["O", 0.4535, 0.1899, 0.3129], ["O", 0.0389, 0.4464, 0.5157], ["Ti", 0.4989, 0.9802, 0.7215], ["Ti", 0.7537, 0.117, 0.6247], ["Ti", 0.071, 0.4698, 0.3435], ["O", 0.5465, 0.6996, 0.6851], ["O", 0.5773, 0.1301, 0.7635], ["O", 0.8135, 0.7465, 0.3385], ["O", 0.4551, 0.8135, 0.7615], ["O", 0.9394, 0.7873, 0.4254], ["O", 0.1993, 0.1098, 0.6795], ["O", 0.7449, 0.0387, 0.8189], ["O", 0.2467, 0.818, 0.8429], ["O", 0.1441, 0.2313, 0.5796], ["Ti", 0.3667, 0.3667, 0.5684], ["Ti", 0.3793, 0.615, 0.3839], ["O", 0.3959, 0.0469, 0.5207], ["Ti", 0.1075, 0.121, 0.5143], ["O", 0.402, 0.7801, 0.556], ["O", 0.2828, 0.495, 0.5671], ["O", 0.6093, 0.5942, 0.8495], ["O", 0.4399, 0.6299, 0.4614], ["O", 0.9545, 0.4051, 0.2869], ["O", 0.1547, 0.5923, 0.7276], ["O", 0.8676, 0.4985, 0.4704], ["O", 0.9734, 0.2507, 0.6561], ["Zn", 0.3455, 0.2616, 0.7226], ["O", 0.0005, 0.1609, 0.4728], ["O", 0.9602, 0.6767, 0.8159], ["Ti", 0.8307, 0.3294, 0.51], ["O", 0.3839, 0.4397, 0.3791], ["Ti", 0.071, 0.5782, 0.4578], ["O", 0.9049, 0.0133, 0.7281], ["Ti", 0.7189, 0.5255, 0.5024], ["Ti", 0.8053, 0.8389, 0.5748], ["O", 0.6915, 0.5197, 0.6342], ["O", 0.8193, 0.9742, 0.3909], ["Ti", 0.8874, 0.1451, 0.4151], ["Ti", 0.0758, 0.3679, 0.582], ["Ti", 0.7045, 0.3216, 0.7448], ["O", 0.934, 0.6354, 0.2829], ["Ti", 0.3542, 0.1219, 0.4634], ["O", 0.117, 0.974, 0.8061], ["O", 0.269, 0.0848, 0.9006], ["O", 0.7275, 0.8366, 0.4846], ["O", 0.6106, 0.0401, 0.5754], ["O", 0.712, 0.2548, 0.6534], ["Ti", 0.263, 0.0887, 0.3311], ["O", 0.5202, 0.6224, 0.2446], ["O", 0.5784, 0.7168, 0.3698], ["O", 0.2148, 0.2029, 0.2905], ["Ti", 0.2428, 0.9693, 0.6747], ["O", 0.5306, 0.4711, 0.5277], ["O", 0.9757, 0.6324, 0.6158], ["O", 0.3023, 0.2532, 0.4977], ["Ti", 0.2084, 0.1456, 0.8434], ["O", 0.8414, 0.7915, 0.6418], ["O", 0.8483, 0.2664, 0.7527], ["Zn", 0.7358, 0.8608, 0.6966], ["O", 0.5292, 0.9175, 0.458], ["O", 0.7383, 0.6448, 0.7309], ["O", 0.4318, 0.4801, 0.6338], ["Ti", 0.1407, 0.6791, 0.6546], ["O", 0.6954, 0.3568, 0.5473], ["O", 0.4263, 0.2536, 0.6011], ["Zn", 0.7666, 0.6216, 0.8096], ["O", 0.0865, 0.4913, 0.634], ["O", 0.8422, 0.0057, 0.6073], ["O", 0.2236, 0.8524, 0.6124], ["O", 0.0398, 0.1669, 0.8329], ["O", 0.157, 0.0025, 0.4716], ["O", 0.0281, 0.2798, 0.3671], ["O", 0.2393, 0.4972, 0.3206], ["O", 0.0696, 0.7801, 0.7016], ["O", 0.2684, 0.3478, 0.8713], ["Ti", 0.8073, 0.4483, 0.2797], ["O", 0.6776, 0.5847, 0.4382], ["Ti", 0.4742, 0.9369, 0.3913], ["O", 0.368, 0.0248, 0.3997], ["O", 0.6026, 0.7431, 0.5748], ["O", 0.6983, 0.2328, 0.2482], ["Ti", 0.744, 0.7754, 0.4092], ["O", 0.0282, 0.6044, 0.3794], ["Ti", 0.0032, 0.3972, 0.708], ["O", 0.0191, 0.4128, 0.8634], ["Ti", 0.1352, 0.8243, 0.7925], ["O", 0.3033, 0.9363, 0.7392], ["O", 0.1358, 0.7456, 0.4903], ["O", 0.5531, 0.3417, 0.7047], ["Ti", 0.5793, 0.2344, 0.3687], ["O", 0.8776, 0.2436, 0.5646], ["O", 0.3354, 0.707, 0.6591], ["O", 0.5476, 0.7845, 0.8776], ["O", 0.2325, 0.1726, 0.3897], ["Ti", 0.4168, 0.949, 0.5775], ["O", 0.8391, 0.6921, 0.5334], ["Zn", 0.6557, 0.6664, 0.2943], ["Ti", 0.0175, 0.8189, 0.4923], ["O", 0.734, 0.3964, 0.3485], ["Ti", 0.9087, 0.1347, 0.7798], ["O", 0.665, 0.4635, 0.2467], ["O", 0.0969, 0.3346, 0.7549], ["O", 0.9991, 0.943, 0.5469], ["O", 0.1894, 0.5344, 0.4202], ["O", 0.6231, 0.0916, 0.3594], ["Zn", 0.3855, 0.7693, 0.8489], ["Ti", 0.3545, 0.6334, 0.7381], ["O", 0.7288, 0.4117, 0.8079], ["Ti", 0.6101, 0.3288, 0.6227], ["O", 0.7863, 0.2167, 0.4499], ["Zn", 0.9258, 0.4967, 0.8361], ["O", 0.655, 0.992, 0.6838], ["O", 0.2963, 0.5722, 0.8101], ["Ti", 0.2145, 0.3082, 0.3466], ["O", 0.5226, 0.2817, 0.4354], ["Ti", 0.5409, 0.7855, 0.5008], ["Ti", 0.5683, 0.5384, 0.6947], ["Zn", 0.4702, 0.4424, 0.4473], ["O", 0.4365, 0.0353, 0.6532], ["Ti", 0.8734, 0.6426, 0.671], ["O", 0.3603, 0.2378, 0.7989], ["H", 0.549, 0.5897, 0.2129], ["H", 0.5732, 0.4008, 0.2319], ["H", 0.5961, 0.1835, 0.2497], ["H", 0.7265, 0.1711, 0.2655], ["H", 0.6269, 0.8745, 0.8663], ["H", 0.2736, 0.9995, 0.8947], ["H", 0.591, 0.6729, 0.8609], ["H", 0.6785, 0.0724, 0.8151]]}, "definitions": "The barrier for holes is the channel's valence edge less the insulator's, and that for electrons is the insulator's conduction edge less the channel's. By our own rule, the glass's valence edge passes over one filled level for every 20 anions, which in oxides usually puts it 0.2 to 0.7 eV under the highest, and with nitrogen can put it further. Its conduction edge passes over up to as many empty levels that are spread over fewer than ten atoms.", "run_times": ["r²SCAN and HSE06 on the channel in our DFT code, 2 runs (3 to 12 atoms): 22 to 28 s each on 16 vCPUs (AMD EPYC, Intel Xeon).", "melt, quench and vibrations of the glass with PET-MAD, 6 runs (112 atoms): 2,624 to 3,456 s each on 4 vCPUs (AMD EPYC).", "r²SCAN relaxation of the glass in our DFT code, 6 runs (112 atoms): 181 to 658 s each on 16 vCPUs (AMD EPYC, Intel Xeon).", "levels of the glass in our DFT code, once with HSE06 and twice with dielectric-dependent PBE0, 6 runs (112 atoms): 344 to 886 s each on 16 vCPUs (AMD EPYC, Intel Xeon).", "melt and quench of the film with PET-MAD, 16 runs (138 atoms): 922 to 3,727 s each on 4 vCPUs (AMD EPYC, Intel Xeon).", "relaxation of the sheet on the film with PET-MAD and D3, 16 runs (174 atoms): 472 to 1,337 s each on 4 vCPUs (AMD EPYC).", "r²SCAN+rVV10 relaxation of the stack in our DFT code, 15 runs (174 atoms): 68 to 162 s each on 16 vCPUs (AMD EPYC, Intel Xeon).", "r²SCAN+rVV10 relaxation of the stack in our DFT code, with no result as it stopped with an error, 2 runs: 133 to 184 s each on 16 vCPUs (AMD EPYC)."]}